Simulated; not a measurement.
{"formula": "Ti3Cr3Si5", "space_group": "C2/m", "property": "orbital make-up of the electronic states", "method": {"name": "r²SCAN, with Löwdin's projections of the states", "program": "our DFT code", "known_error": "In our tests on 61 crystals, our DFT code and VASP agreed within 0.05 eV on a centre and 1 point on a share nine times in ten, but another choice of orbitals often changes a share by 10 to 60% of itself, and typically moves a centre by 0.1 eV, or by 0.3 for an early metal's d and 0.7 for a metal's p."}, "notes": ["Our DFT code projects the states on free atoms' orbitals, made orthogonal by Löwdin's method, and our own script averages over energy, so counts and shares are approximate.", "A shell's centre is the mean energy of the middle 80% of its filled states, over all its element's atoms, and its marks are the means around their 10% and 90% points. Its count includes its share of the bonds, so a formally empty shell has one too.", "Energies are from the Fermi level, and states are counted down to −17 eV. A shell may have gaps between its marks, so its centre is a mean and needn't be a level. Weight in a distant band can pull a mark far out, and the centre too.", "Densities of states are of both spins, and are converged to about 5%, except beside narrow peaks and in dips. Those at the Fermi level are averaged over about 0.1 eV, so beside a steep edge they take in its tail.", "The rest of the states lies in shells that aren't named, such as most elements' outer s, or in no orbital, as between the atoms. Most metals' empty p shells aren't projected on, so their neighbours' counts and shares take in part of that weight.", "The remaining notes are on the crystal's structure and ground state.", "r²SCAN puts the magnetic metals Cr, Fe and Co too low in energy beside many of their compounds, so one that has been made can seem unstable, most of all where that element is among its competing phases.", "r²SCAN can give a metal moments that are too large, or that the real one lacks, and can choose the wrong order."], "caution": "The crystal's structure or ground state is in some doubt; see the notes after the results.", "values": {"filled_shells": {"Ti 3d": {"electrons_per_atom": 3.1, "centre_eV": -2.13, "lower_mark_eV": -5.7, "upper_mark_eV": -0.4}, "Cr 3d": {"electrons_per_atom": 5.4, "centre_eV": -2.28, "lower_mark_eV": -5.2, "upper_mark_eV": -0.5}, "Si 3p": {"electrons_per_atom": 2.9, "centre_eV": -4.01, "lower_mark_eV": -7.9, "upper_mark_eV": -1.8}}, "states_at_the_fermi_level_per_eV_per_atom": 0.53, "mean_states_per_eV_per_atom_in_ranges_from_the_fermi_level": {"−1.5 to 0 eV": 0.58, "−0.3 to 0 eV": 0.5, "0 to 0.3 eV": 0.55, "0 to 1.5 eV": 0.83}, "shares_at_the_fermi_level_percent": {"Cr 3d": 49, "Ti 3d": 38, "Si 3p": 8, "the rest": 6}, "states_at_the_fermi_level_per_eV_per_atom_of_its_element": {"Ti 3d": 0.74, "Cr 3d": 0.95, "Si 3p": 0.088}}, "structure": {"cell": {"a": 17.57, "b": 4.836, "c": 7.559, "beta": 115.09}, "sites": [["Ti", "4i", 0.0661, 0, 0.8117], ["Ti", "4i", 0.1413, 0, 0.249], ["Ti", "4i", 0.3577, 0, 0.9741], ["Cr", "4i", 0.4382, 0, 0.6836], ["Cr", "8j", 0.1908, 0.2472, 0.6898], ["Si", "4g", 0, 0.2564, 0], ["Si", "4i", 0.0662, 0, 0.477], ["Si", "4i", 0.2177, 0, 0.0127], ["Si", "4i", 0.2884, 0, 0.5828], ["Si", "4i", 0.4355, 0, 0.3564]], "relaxed_in": "r²SCAN", "starting_structure": "a calculated one from the Alexandria database"}, "ground_state": {"method": "r²SCAN", "program": "our DFT code", "energy_above_hull_meV_per_atom": 19, "magnetic_order": "antiferromagnetic", "kind_of_order_is_decided_in_this_method": false}, "notes_on_the_results": {"notes": ["Within 1.5 eV of the Fermi level the density of states, per eV and atom and averaged over about 0.1 eV, is highest (1.07) at +1.20 eV. Within 1.5 eV of the Fermi level it is lowest (0.45) at −1.15 eV.", "The remaining notes are on the crystal's structure and ground state.", "The magnetic order is undecided, since the lowest states are too close to rank with confidence.", "In its magnetic order, a distortion shifts atoms by up to 0.01 Å, which is averaged out in the structure that is given."]}, "run_times": {"this_property": ["Our DFT code, r²SCAN single point with density of states (22 atoms, 200 k-points, 1,260-point k-mesh for the density of states, spin-polarised): 14 min on 16 vCPUs (AMD EPYC)."]}}